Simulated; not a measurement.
{"material": "amorphous SiO₂/largely crystalline HfO₂ with an oxide layer of 75% B and 25% Lu", "family": "dipole layers between amorphous silica and largely crystalline hafnia", "design": {"dopant": "Lu", "codopant": "B", "share": 75}, "added_cations_1e14_per_cm2": {"B": 5.44, "Lu": 1.81}, "method": "Learned potentials made this structure. NEP89 quenched the two films, and PET-MAD relaxed them, and then, with every mass set to 25 u, melted the middle of the stack at 5000 K, held it at 3200 K for 4.5 ps, cooled it to 1400 K in 9 ps and then to 100 K, and relaxed it. r²SCAN at 500 eV (PAW, Γ point, dipole correction) then relaxed it for up to 12 steps, towards 0.12 eV/Å. Atoms tagged 0 stayed where the potentials put them, and those tagged 2 moved as one body. The undoped stacks' and crystalline oxides' values were calculated beforehand in the DFT code, with the same PAW files. A threshold shift is the vacuum step of a blank, which is the same stack with a layer of HfO₂, less this stack's.", "check_against_measurements": "This method missed its check: for six elements, differences between mean shifts were 0.32 V off, where 0.25 was allowed and predicting no change gives 0.44. That supports a large change's direction, and not its size. The other quantities are unchecked. No measured shift was compared for B. No measured shift was compared for Lu.", "limits": "There is no silicon channel, gate metal or fixed charge, and the layer was put at the interface by hand. The potentials have no explicit long-range electrostatics. PET-MAD's energies favour large dipoles more than r²SCAN's do, so it probably exaggerates differences between layers. The slab's free faces can set its gap. The melt's height is fixed by an assumed volume for each oxide, which the added thickness mostly repeats.", "note": "This is one small glass. Its step scatters from glass to glass by 0.6 to 1.2 V, depending on the layer, so only the mean of many is a prediction. A state's shares are as the DFT code divides it among the atoms, and another division would give other shares.", "zero_of_the_shifts": "The blank only adds HfO₂ to HfO₂, which should shift nothing, yet its vacuum step lies 0.26 ± 0.05 V from that of the stack with no layer, for an unknown cause. So the zero of these shifts is unsure by about that much, and those from the blank were mostly more negative than the measured ones. This layer's mean shift is negative from the blank and positive from the stack with no layer, so the calculation doesn't show which way it moves a threshold.", "threshold_shift_of_all_cells_V": {"mean": -0.133, "standard_error": 0.079, "cells": 128, "mean_from_the_stack_with_no_layer": 0.132}, "r2SCAN": {"vacuum_step_hafnia_less_silica_eV": -0.645, "slab_gap_eV": 3.958, "highest_filled_state_shares": {"O": 0.96, "Si": 0.0, "Hf": 0.04, "Lu": 0.0, "B": 0.0}, "lowest_empty_state_shares": {"O": 0.42, "Si": 0.0, "Hf": 0.52, "Lu": 0.04, "B": 0.02}, "threshold_shift_V": -0.645, "largest_force_left_eV_per_angstrom": 0.065, "dopants": {"B": {"effective_coordination_number": 2.91, "oxygen_bond_angstrom": 1.374, "share_of_its_oxygens_on_Si": 0.06, "share_of_its_oxygens_on_Hf": 0.81}, "Lu": {"effective_coordination_number": 5.66, "oxygen_bond_angstrom": 2.216, "share_of_its_oxygens_on_Si": 0.08, "share_of_its_oxygens_on_Hf": 0.75}}, "Si_O_Si_bridges": 47, "oxygens_on_one_Si": 2, "O_O_bonds": 0}, "structure_from_the_learned_potentials": {"cell_angstrom": [10.5, 10.5, 29.0], "elements": "O Si O Si O O O Si Si Si Si O O O O O O O Si O O O O O O O O Si Si O O O Si Si Si Si O O O O O Si O Si Si O O Si O O O Si Si Si O O Si O O O O O O O O O O Si Si O O Si O O O Hf Hf O O O O Hf Hf O O Hf O O O Hf Hf O Hf O O O O O O Hf Hf Hf O Hf Hf O O O O O O O O O Hf Hf Hf O O O O Hf Hf O O O Hf O O Hf O Hf Hf O Hf O O O O Hf O O O O Lu B O O O B B O O O B O O Lu B O B O O O", "tags": "00011100100010000111001100100010110000110000111000011111110011111011111012211122112222122111112111222211121111111112222122222211112121212212222211111111111111111111", "positions_angstrom": [[5.39, 8.342, 5.844], [2.246, 3.444, 5.927], [2.34, 6.485, 7.912], [2.286, 8.986, 11.559], [9.061, 5.215, 10.684], [6.056, 9.347, 12.777], [1.194, 2.421, 5.21], [0.856, 8.887, 6.426], [7.764, 4.434, 10.096], [4.861, 2.137, 6.542], [2.404, 6.354, 6.282], [0.125, 1.775, 7.535], [9.635, 9.554, 10.346], [1.341, 10.381, 5.988], [5.27, 7.155, 8.159], [6.27, 3.005, 6.554], [5.158, 4.375, 8.402], [3.217, 3.708, 9.898], [1.62, 1.377, 11.261], [6.051, 4.468, 13.453], [3.773, 2.955, 5.635], [7.704, 4.504, 8.438], [0.787, 8.912, 12.246], [3.88, 4.876, 12.064], [3.962, 6.274, 5.914], [1.108, 8.76, 8.023], [2.334, 8.086, 10.208], [6.443, 4.4, 7.407], [5.823, 9.786, 6.457], [7.312, 9.922, 5.868], [7.288, 0.317, 10.141], [1.628, 7.661, 5.687], [5.491, 5.224, 12.185], [6.867, 1.735, 10.795], [0.986, 2.712, 8.515], [5.941, 8.342, 9.015], [6.418, 5.698, 6.415], [5.719, 9.681, 8.086], [3.523, 8.468, 12.478], [2.581, 0.069, 11.318], [4.353, 1.982, 8.093], [0.433, 1.247, 6.031], [5.031, 0.62, 5.984], [8.786, 10.09, 6.421], [10.058, 9.936, 11.86], [5.174, 8.492, 10.424], [5.578, 6.828, 12.452], [1.553, 7.498, 8.925], [9.752, 8.802, 6.158], [9.444, 0.815, 5.569], [1.853, 4.984, 5.592], [2.658, 4.09, 11.368], [0.089, 5.192, 10.134], [5.086, 8.283, 12.025], [0.19, 0.937, 11.92], [2.234, 2.663, 12.048], [7.19, 10.449, 13.049], [5.436, 2.349, 10.353], [0.121, 3.906, 9.162], [8.699, 10.322, 8.036], [7.537, 8.307, 9.323], [6.406, 4.979, 10.83], [6.696, 7.267, 15.498], [0.288, 6.632, 9.441], [1.457, 1.727, 9.699], [2.088, 3.343, 7.526], [1.311, 5.0, 11.207], [8.306, 9.748, 9.459], [4.541, 3.114, 9.218], [7.968, 2.861, 10.476], [6.85, 1.375, 12.381], [5.295, 6.881, 6.557], [7.153, 0.259, 14.676], [7.785, 0.558, 23.786], [7.457, 9.308, 21.973], [2.16, 3.432, 18.23], [7.506, 9.047, 16.051], [8.902, 7.934, 19.532], [10.226, 0.563, 23.735], [4.929, 9.314, 21.776], [9.187, 5.705, 18.472], [10.267, 0.748, 16.299], [1.095, 4.058, 22.262], [2.534, 4.056, 23.788], [4.976, 7.562, 23.735], [8.931, 5.808, 23.362], [4.187, 7.078, 18.861], [7.785, 4.058, 23.79], [2.208, 2.308, 21.974], [10.259, 2.086, 19.706], [5.466, 7.114, 17.334], [8.286, 0.228, 17.1], [7.27, 4.456, 18.363], [6.01, 0.834, 20.059], [2.535, 0.557, 23.788], [6.254, 4.025, 20.085], [6.098, 9.018, 17.402], [3.669, 2.066, 18.144], [7.457, 2.309, 21.974], [3.68, 5.807, 23.363], [3.681, 9.306, 23.361], [6.345, 4.059, 22.263], [10.489, 6.0, 16.437], [0.02, 8.112, 16.419], [7.471, 1.013, 18.727], [2.207, 9.308, 21.973], [3.485, 4.148, 19.683], [1.303, 7.616, 20.08], [8.566, 4.541, 16.59], [5.843, 4.925, 16.895], [9.008, 0.336, 19.748], [6.13, 2.536, 17.993], [8.481, 2.777, 18.926], [0.369, 9.552, 17.709], [4.879, 2.585, 19.731], [1.094, 0.558, 22.262], [8.931, 2.308, 23.363], [10.226, 4.063, 23.732], [10.18, 2.315, 21.778], [1.971, 5.479, 17.996], [7.786, 7.558, 23.787], [1.095, 7.558, 22.26], [8.93, 9.308, 23.362], [2.535, 7.556, 23.786], [10.179, 9.317, 21.776], [10.179, 5.817, 21.776], [10.406, 9.207, 19.722], [3.112, 3.822, 16.328], [0.991, 0.527, 20.148], [2.758, 6.15, 19.698], [2.207, 5.806, 21.973], [4.782, 2.684, 16.395], [6.345, 7.558, 22.262], [0.523, 2.128, 17.707], [6.344, 0.557, 22.261], [8.667, 7.744, 17.205], [7.458, 5.807, 21.976], [10.226, 7.563, 23.732], [1.591, 0.483, 15.514], [3.68, 2.307, 23.364], [4.93, 2.314, 21.779], [4.975, 4.062, 23.734], [4.976, 0.559, 23.734], [4.929, 5.816, 21.778], [2.147, 5.617, 15.796], [8.428, 7.079, 18.555], [3.478, 9.453, 15.589], [0.999, 4.992, 14.063], [1.73, 7.804, 15.372], [9.472, 5.397, 17.137], [2.94, 0.244, 15.517], [8.678, 9.882, 12.712], [6.66, 2.522, 15.396], [9.044, 5.53, 13.87], [7.628, 1.635, 15.119], [7.046, 6.558, 18.614], [3.834, 7.108, 15.954], [7.183, 5.208, 14.997], [10.265, 5.248, 13.96], [9.57, 9.377, 15.325], [3.038, 8.182, 15.614], [8.982, 1.794, 15.136], [0.952, 3.693, 19.932], [3.899, 1.214, 15.48]]}, "structure_after_r2SCAN": {"cell_angstrom": [10.5, 10.5, 29.0], "elements": "O Si O Si O O O Si Si Si Si O O O O O O O Si O O O O O O O O Si Si O O O Si Si Si Si O O O O O Si O Si Si O O Si O O O Si Si Si O O Si O O O O O O O O O O Si Si O O Si O O O Hf Hf O O O O Hf Hf O O Hf O O O Hf Hf O Hf O O O O O O Hf Hf Hf O Hf Hf O O O O O O O O O Hf Hf Hf O O O O Hf Hf O O O Hf O O Hf O Hf Hf O Hf O O O O Hf O O O O Lu B O O O B B O O O B O O Lu B O B O O O", "tags": "00011100100010000111001100100010110000110000111000011111110011111011111012211122112222122111112111222211121111111112222122222211112121212212222211111111111111111111", "positions_angstrom": [[5.39, 8.342, 5.844], [2.246, 3.444, 5.927], [2.34, 6.485, 7.912], [2.353, 8.968, 11.529], [9.077, 5.196, 10.691], [6.141, 9.29, 12.833], [1.194, 2.421, 5.21], [0.856, 8.887, 6.426], [7.782, 4.407, 10.103], [4.861, 2.137, 6.542], [2.404, 6.354, 6.282], [0.125, 1.775, 7.535], [9.675, 9.505, 10.311], [1.341, 10.381, 5.988], [5.27, 7.155, 8.159], [6.27, 3.005, 6.554], [5.158, 4.375, 8.402], [3.267, 3.696, 9.933], [1.659, 1.346, 11.237], [6.183, 4.46, 13.496], [3.773, 2.955, 5.635], [7.704, 4.504, 8.438], [0.857, 8.868, 12.206], [3.946, 4.792, 12.137], [3.962, 6.274, 5.914], [1.108, 8.76, 8.023], [2.394, 8.067, 10.178], [6.443, 4.4, 7.407], [5.823, 9.786, 6.457], [7.312, 9.922, 5.868], [7.327, 0.285, 10.159], [1.628, 7.661, 5.687], [5.554, 5.185, 12.239], [6.909, 1.694, 10.836], [0.986, 2.712, 8.515], [5.941, 8.342, 9.015], [6.418, 5.698, 6.415], [5.719, 9.681, 8.086], [3.584, 8.481, 12.469], [2.627, 0.045, 11.254], [4.353, 1.982, 8.093], [0.433, 1.247, 6.031], [5.031, 0.62, 5.984], [8.786, 10.09, 6.421], [10.121, 9.874, 11.824], [5.23, 8.498, 10.449], [5.59, 6.793, 12.455], [1.553, 7.498, 8.925], [9.752, 8.802, 6.158], [9.444, 0.815, 5.569], [1.853, 4.984, 5.592], [2.708, 4.048, 11.414], [0.115, 5.17, 10.168], [5.148, 8.266, 12.049], [0.23, 0.885, 11.88], [2.278, 2.606, 12.053], [7.3, 10.373, 13.1], [5.48, 2.307, 10.358], [0.121, 3.906, 9.162], [8.699, 10.322, 8.036], [7.546, 8.291, 9.287], [6.427, 4.939, 10.851], [7.198, 6.916, 15.545], [0.32, 6.618, 9.486], [1.483, 1.735, 9.688], [2.088, 3.343, 7.526], [1.341, 4.944, 11.239], [8.329, 9.72, 9.455], [4.578, 3.096, 9.235], [7.993, 2.835, 10.492], [6.936, 1.3, 12.424], [5.295, 6.881, 6.557], [7.458, 0.094, 14.735], [8.278, 0.269, 23.898], [7.95, 9.019, 22.085], [2.616, 3.132, 18.343], [7.912, 8.745, 16.086], [9.384, 7.646, 19.6], [10.719, 0.274, 23.848], [5.421, 9.026, 21.889], [9.641, 5.436, 18.509], [10.7, 0.482, 16.406], [1.587, 3.769, 22.374], [3.027, 3.768, 23.9], [5.468, 7.274, 23.847], [9.424, 5.519, 23.474], [4.616, 6.729, 18.907], [8.278, 3.769, 23.902], [2.7, 2.019, 22.086], [10.721, 1.798, 19.83], [5.915, 6.78, 17.399], [8.697, -0.068, 17.168], [7.74, 4.162, 18.455], [6.503, 0.557, 20.163], [3.028, 0.268, 23.9], [6.732, 3.728, 20.179], [6.506, 8.686, 17.418], [4.143, 1.786, 18.241], [7.95, 2.021, 22.087], [4.172, 5.518, 23.475], [4.173, 9.018, 23.474], [6.837, 3.771, 22.375], [10.882, 5.744, 16.446], [0.421, 7.868, 16.469], [7.948, 0.728, 18.819], [2.7, 9.019, 22.086], [3.95, 3.858, 19.774], [1.788, 7.344, 20.182], [9.004, 4.234, 16.662], [6.276, 4.615, 16.977], [9.486, 0.05, 19.828], [6.604, 2.239, 18.071], [8.953, 2.496, 19.036], [0.769, 9.287, 17.779], [5.364, 2.292, 19.843], [1.587, 0.269, 22.374], [9.424, 2.02, 23.476], [10.719, 3.774, 23.844], [10.673, 2.026, 21.89], [2.372, 5.174, 18.093], [8.278, 7.269, 23.899], [1.588, 7.269, 22.372], [9.423, 9.019, 23.474], [3.028, 7.268, 23.898], [10.672, 9.028, 21.888], [10.671, 5.528, 21.889], [10.885, 8.923, 19.828], [3.558, 3.551, 16.435], [1.464, 0.238, 20.254], [3.19, 5.84, 19.791], [2.7, 5.518, 22.085], [5.21, 2.42, 16.509], [6.837, 7.269, 22.374], [0.974, 1.833, 17.821], [6.837, 0.269, 22.373], [9.086, 7.504, 17.282], [7.95, 5.518, 22.088], [10.719, 7.274, 23.845], [2.026, 0.21, 15.614], [4.173, 2.018, 23.476], [5.422, 2.025, 21.891], [5.468, 3.773, 23.847], [5.469, 0.271, 23.846], [5.421, 5.528, 21.89], [2.549, 5.333, 15.91], [8.884, 6.808, 18.619], [3.919, 9.177, 15.641], [1.426, 4.589, 14.179], [2.164, 7.532, 15.482], [9.897, 5.12, 17.175], [3.378, -0.03, 15.604], [8.761, 9.781, 12.691], [7.103, 2.38, 15.403], [9.436, 4.872, 13.885], [8.032, 1.415, 15.176], [7.501, 6.27, 18.684], [4.271, 6.825, 16.029], [7.546, 4.793, 15.04], [10.675, 4.718, 14.028], [9.979, 9.103, 15.35], [3.477, 7.907, 15.7], [9.385, 1.511, 15.238], [1.433, 3.397, 20.046], [4.334, 0.947, 15.571]]}, "run_times": ["melt and quench of 2 cells with the learned potential PET-MAD, 64 runs (164 atoms): 1,990 to 3,538 s each on 4 vCPUs (AMD EPYC, Intel Xeon).", "r²SCAN relaxation, 128 runs (164 atoms): 103 to 1,039 s each on 16 vCPUs (AMD EPYC, Intel Xeon).", "HSE06 single point, 4 runs (164 atoms): 439 to 869 s each on 16 vCPUs (AMD EPYC, Intel Xeon)."]}